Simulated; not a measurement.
{"formula": "KCu2Mg2V3O12", "space_group": "C2/c", "property": "magnetic ground state among collinear orders", "method": {"name": "r²SCAN", "program": "dft", "known_error": "On insulators without a U in our tests, it told rightly whether a magnet has a net moment or is an antiferromagnet in 124 of 135, missed measured ordered moments by 0.4 μB on average, and gave an order to 9 of 22 that really have none. Its competing phases and elements may have used any of our builds. Put on one zero, their energies agreed within 0.13 meV per atom in nine of ten, but about one magnetic run in fifty ended in another state."}, "notes": ["The moments are spins alone, and a site's is that within a sphere whose radius is about 0.4 of its atom's shortest bond.", "A label such as Cu1 counts that element's sites, in the structure's order."], "caution": "Some of these results are doubtful; see the notes after them.", "values": {"magnetic_order": "antiferromagnetic", "kind_of_order_is_decided_in_this_method": true, "net_moment_μB_per_formula_unit": 0.0, "site_moments_μB": {"Cu1": [0.63, -0.63], "Cu2": [0.68, -0.68], "O2": [0.1, -0.1], "O4": [0.04, -0.04]}, "list_of_orders": [{"order": "the ground state's order (spins opposed in all of the Cu1–Cu2 pairs at 2.96 Å, all of the Cu1–Cu1 pairs at 3.49 Å and all of the Cu2–Cu2 pairs at 5.72 Å)", "energy_meV_per_magnetic_atom": -11.2}, {"order": "spins opposed in all of the Cu1–Cu2 pairs at 2.96 Å, half of the Cu1–Cu1 pairs at 3.49 Å and all of the Cu2–Cu2 pairs at 5.72 Å", "energy_meV_per_magnetic_atom": -11.1}, {"order": "spins opposed in all of the Cu1–Cu2 pairs at 2.96 Å, none of the Cu1–Cu1 pairs at 3.49 Å and all of the Cu2–Cu2 pairs at 5.72 Å", "energy_meV_per_magnetic_atom": -11.1}, {"order": "parallel spins", "energy_meV_per_magnetic_atom": 0}]}, "structure": {"cell": {"a": 12.076, "b": 12.589, "c": 6.974, "beta": 112.55}, "sites": [["K", "4e", 0, 0.0073, 0.25], ["Cu", "4e", 0, 0.4949, 0.25], ["Cu", "4e", 0, 0.7327, 0.25], ["Mg", "8f", 0.213, 0.16, 0.622], ["V", "4e", 0, 0.2849, 0.25], ["V", "8f", 0.2344, 0.1206, 0.1184], ["O", "8f", 0.0378, 0.2088, 0.4666], ["O", "8f", 0.1092, 0.3798, 0.2675], ["O", "8f", 0.1114, 0.3894, 0.8265], ["O", "8f", 0.1541, 0.1753, 0.8748], ["O", "8f", 0.1798, 0.0017, 0.6115], ["O", "8f", 0.2172, 0.1869, 0.3191]], "relaxed_in": "r²SCAN", "starting_structure": "a measured one from the Crystallography Open Database"}, "ground_state": {"method": "r²SCAN", "program": "dft", "energy_above_hull_meV_per_atom": 17}, "notes_on_the_results": {"notes": ["By their coarse meshes of k-points, the list's energies can be several meV off.", "Spins are opposed in all of the Cu1–Cu2 pairs at 2.99 Å and in all of the Cu1–Cu1 pairs at 3.49 Å.", "This is the lowest state found from 23 collinear starts. The list's distances and energies, per Cu, are from rougher runs with fewer k-points, on the structure relaxed from parallel spins. With the two compared states relaxed and with the full k-points, this state lies 13.1 meV per Cu below parallel spins. The list leaves out further states, from −10.7 up.", "Without a U, the gap in r²SCAN of a compound with moments on an open d shell can be several times too narrow."]}}